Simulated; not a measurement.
{"material": "amorphous In₆₉Ga₂₁Al₁₀ oxide", "nominal_atomic_percent": {"Al": 4.0, "Ga": 8.4, "In": 27.6, "O": 60.0}, "how_its_cells_were_made": "The learned potential PET-MAD-S 1.6 cooled 6 melts of about 100 atoms (starting temperature 3300 to 4000 K) at 74 to 87 K/ps, with its pressure corrected to DFT's, to 45% of their starting temperature, and then to 300 K in a few ps. VASP, in r²SCAN+rVV10 without spin, then relaxed each glass's atoms and volume at 0 K. Springs kept the hot anions from pairing. So fast a quench leaves more disorder than a real glass has, and the composition may really crystallise or unmix.", "cell": "Number 2 of 6. One cell's values scatter about the glass's.", "atoms_in_the_cell": {"Al": 4, "Ga": 9, "In": 27, "O": 60}, "structure": {"method": "A learned potential's quench, last relaxed in r²SCAN+rVV10 by our DFT code.", "cubic_cell_side_angstrom": 10.868, "positions_angstrom": {"Al": [[4.81, 10.3, 8.73], [0.43, 9.82, 9.32], [1.13, 1.84, 2.46], [4.27, 8.7, 1.89]], "Ga": [[8.36, 5.62, 8.0], [7.26, 4.0, 10.76], [1.97, 6.06, 5.53], [7.7, 5.97, 4.67], [5.98, 6.65, 9.55], [4.0, 4.52, 8.71], [8.05, 6.73, 1.05], [6.17, 2.21, 2.95], [10.54, 7.04, 3.61]], "In": [[2.39, 1.59, 8.06], [5.07, 7.36, 6.45], [9.07, 0.83, 3.19], [9.59, 3.97, 2.48], [0.32, 3.79, 7.98], [2.06, 9.04, 6.96], [2.92, 10.81, 0.55], [7.05, 10.63, 5.99], [7.95, 8.88, 9.0], [1.68, 3.12, 5.06], [9.62, 7.93, 6.27], [1.58, 10.04, 3.98], [8.45, 3.02, 5.87], [10.76, 6.8, 10.16], [7.06, 8.61, 3.63], [4.92, 4.06, 5.63], [4.24, 2.97, 0.53], [6.61, 10.71, 0.75], [2.1, 5.93, 2.13], [2.97, 7.76, 9.87], [6.52, 2.02, 8.29], [10.21, 0.41, 6.67], [5.29, 5.48, 2.72], [9.52, 1.32, 10.49], [4.08, 0.89, 4.97], [1.17, 3.41, 10.8], [10.48, 9.47, 1.43]], "O": [[2.95, 10.22, 5.53], [2.33, 1.83, 1.06], [8.01, 6.46, 6.42], [5.1, 3.18, 9.44], [3.79, 8.92, 8.25], [4.25, 6.08, 9.77], [8.22, 1.25, 7.2], [4.11, 9.09, 0.15], [0.22, 0.27, 2.69], [3.1, 9.87, 2.48], [9.6, 10.18, 9.56], [9.55, 7.76, 0.76], [5.82, 4.3, 1.03], [7.92, 2.42, 2.49], [9.3, 7.14, 8.61], [2.32, 1.42, 3.83], [0.24, 9.53, 5.76], [9.67, 1.61, 4.99], [5.42, 0.38, 7.32], [6.27, 7.78, 8.14], [7.09, 5.16, 9.27], [3.52, 2.5, 6.22], [0.77, 2.07, 6.72], [1.64, 7.08, 0.41], [6.03, 1.07, 4.43], [2.66, 5.14, 4.08], [10.84, 5.72, 2.42], [5.06, 3.55, 3.57], [5.35, 1.38, 1.44], [1.16, 10.7, 8.01], [2.46, 3.52, 8.98], [7.08, 6.66, 2.63], [1.54, 4.63, 6.54], [8.54, 4.42, 4.28], [4.43, 5.36, 7.16], [0.27, 2.05, 9.38], [8.23, 10.17, 4.24], [5.9, 9.34, 2.12], [0.25, 6.75, 5.35], [6.55, 3.34, 6.64], [3.99, 7.02, 2.26], [8.56, 4.95, 0.83], [9.24, 4.12, 7.46], [8.69, 10.79, 1.21], [0.05, 4.84, 9.77], [2.75, 4.38, 0.92], [8.6, 9.53, 7.06], [10.53, 2.45, 1.18], [7.69, 2.31, 10.13], [0.62, 8.44, 2.96], [1.03, 10.09, 0.05], [6.41, 10.37, 9.61], [5.81, 5.94, 4.82], [3.65, 0.6, 9.48], [5.96, 8.89, 5.35], [8.84, 7.48, 4.22], [3.0, 7.46, 6.01], [7.01, 7.64, 10.7], [1.03, 8.19, 8.83], [0.49, 3.2, 3.38]]}}, "density": {"method": "The volume that VASP's r²SCAN+rVV10 gave after the learned potential's quench.", "known_error": "It was 4% from the measured density (root mean square) in 45 oxide glasses and dense films.", "g_per_cm3": 6.2}, "thermal_conductivity": {"method": "Calculated by the harmonic theory of Allen and Feldman, in r²SCAN+rVV10 without spin, by our plane-wave PAW DFT code. That relaxed the cell's atoms again at its volume, to 0.003 eV/Å, and found its force constants by perturbation theory, at 500 eV and Γ. They were interpolated to 4×4×4 wavevectors, with the long-ranged forces of the Born charges. A mode's diffusivity sums its couplings to the others by the heat flux, and we gave that sum's delta function a Gaussian's standard deviation of 1 meV, which is four spacings of the lower half of the modes. The modes have Bose–Einstein statistics, and the structure is frozen at every temperature. Anharmonicity, the long free paths of sound waves, any electrons' heat and a film's interfaces are left out.", "known_error": "It usually reads low, and it failed its check on films. For about 55 bulk oxide glasses at room temperature, it gave a median 0.8 of the measured value, and 0.65 to 1.1 for eight in ten. About a quarter of those were measured as diffusivities, which we multiplied by our own heat capacities. For 19 oxide and nitride films the median was 0.8 too, but that range was 0.5 to 1.6, and it predicted the changes between one laboratory's films no better than assuming none. In–Zn and In–Ga–Zn oxides read 0.45 to 0.75, and no oxide of Hf or Zr could be checked. Other temperatures are nearly unchecked, and the cold values can be much lower still, as Si₃N₄'s was at 100 K.", "at_300_k_w_per_m_k": 0.787, "along_x_y_and_z_at_300_k_w_per_m_k": [0.782, 0.783, 0.796], "by_temperature_w_per_m_k": {"100 K": 0.462, "150 K": 0.595, "200 K": 0.684, "250 K": 0.745, "300 K": 0.787, "400 K": 0.838, "500 K": 0.867, "600 K": 0.883}}, "dielectric_response": {"method": "Perturbation theory in r²SCAN+rVV10 by our DFT code, on a shifted 2×2×2 mesh, with the ions' part from the harmonic modes at Γ. One soft mode can dominate that part in a cell.", "known_error": "These weren't themselves checked against measurements. In 356 oxide cells both constants were a median 2% above those of a method in VASP, whose static constant erred by about 25% against measured oxides. That one was 1.6 to 1.8 times too high for five of nine films with much La or Zr, and only 0.4 to 0.6 of the four highest measured constants, those of Nb₂O₅, SrTa₂O₆, LaLuO₃ and a bismuth borate.", "electronic_dielectric_constant": 4.14, "static_dielectric_constant": 14.9, "mean_born_charges_e": {"Al": 2.74, "Ga": 2.85, "In": 3.26, "O": -2.08}}, "run_times": ["r²SCAN+rVV10 relaxation, perturbation theory with a field and Allen–Feldman sums in our DFT code (100 atoms): 689 s on 16 vCPUs (AMD EPYC)."]}